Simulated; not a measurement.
{"material": "amorphous Ta₆₉Al₂₆Ga₅ oxide", "nominal_atomic_percent": {"Al": 8.15, "Ga": 1.57, "O": 68.65, "Ta": 21.63}, "how_its_cells_were_made": "The learned potential PET-MAD-S 1.6 cooled 6 melts of about 102 atoms (starting temperature 4100 to 4500 K) at 89 to 98 K/ps, with its pressure corrected to DFT's, to 45% of their starting temperature, and then to 300 K in a few ps. VASP, in r²SCAN+rVV10 without spin, then relaxed each glass's atoms and volume at 0 K. Springs kept the hot anions from pairing. So fast a quench leaves more disorder than a real glass has, and the composition may really crystallise or unmix.", "cell": "Number 1 of 6. One cell's values scatter about the glass's.", "atoms_in_the_cell": {"Al": 8, "Ga": 2, "O": 70, "Ta": 22}, "structure": {"method": "A learned potential's quench, last relaxed in r²SCAN+rVV10 by our DFT code.", "cubic_cell_side_angstrom": 11.034, "positions_angstrom": {"Al": [[1.74, 1.66, 6.81], [4.9, 6.23, 1.8], [7.12, 7.99, 2.89], [9.57, 1.23, 6.93], [2.9, 1.0, 3.96], [9.84, 3.96, 10.38], [1.39, 8.35, 0.28], [9.12, 8.62, 0.54]], "Ga": [[9.37, 8.82, 7.6], [6.54, 2.33, 7.92]], "O": [[2.64, 4.3, 10.8], [2.75, 9.09, 4.49], [7.66, 1.39, 6.74], [2.65, 1.57, 1.06], [2.19, 7.31, 10.11], [8.6, 10.23, 0.03], [1.19, 2.99, 5.66], [9.64, 3.02, 7.07], [7.77, 7.97, 7.96], [3.88, 0.44, 10.05], [10.43, 4.92, 0.73], [5.84, 4.87, 4.88], [4.71, 6.68, 0.17], [0.29, 3.41, 9.63], [7.13, 3.83, 2.29], [4.97, 1.42, 7.55], [8.61, 4.22, 4.58], [0.22, 1.1, 7.67], [5.1, 7.03, 6.39], [0.2, 4.0, 3.69], [2.51, 2.54, 8.12], [5.21, 2.09, 1.69], [1.9, 6.11, 3.96], [0.16, 8.99, 3.47], [5.07, 10.35, 0.86], [7.32, 1.11, 1.35], [0.61, 10.34, 5.7], [1.96, 4.18, 2.17], [6.1, 10.1, 8.54], [4.91, 3.51, 10.86], [9.92, 0.45, 2.32], [4.23, 9.66, 6.76], [10.76, 8.5, 0.31], [8.87, 2.73, 0.18], [6.63, 9.37, 5.98], [6.56, 0.76, 4.19], [10.23, 7.26, 8.41], [6.55, 6.46, 2.29], [1.85, 10.06, 10.54], [2.77, 0.71, 5.68], [3.25, 2.7, 3.68], [6.15, 4.05, 7.43], [3.96, 0.13, 2.89], [9.02, 10.52, 6.93], [8.72, 8.38, 2.26], [10.74, 0.89, 10.53], [6.36, 9.51, 2.93], [10.59, 9.69, 8.77], [8.09, 7.44, 10.79], [1.42, 6.92, 1.59], [9.94, 1.38, 5.1], [8.99, 4.98, 9.22], [8.91, 9.93, 4.4], [4.12, 7.38, 2.85], [10.07, 7.95, 5.93], [7.01, 4.83, 10.92], [10.69, 5.35, 5.95], [6.85, 2.16, 9.72], [4.41, 4.67, 2.3], [2.45, 9.16, 1.61], [10.29, 6.37, 3.29], [1.29, 0.67, 3.41], [7.85, 7.06, 4.28], [1.72, 8.03, 6.91], [3.71, 5.26, 8.35], [5.93, 6.56, 8.73], [3.34, 4.6, 5.73], [2.32, 10.79, 7.99], [4.31, 8.44, 8.87], [1.22, 5.42, 8.08]], "Ta": [[4.89, 5.18, 6.65], [9.66, 7.95, 4.03], [2.4, 7.84, 3.13], [3.88, 6.78, 9.59], [10.19, 3.64, 5.43], [7.58, 6.08, 9.71], [6.65, 2.92, 0.43], [2.16, 4.09, 4.28], [5.93, 8.37, 7.61], [5.88, 0.22, 2.43], [10.8, 10.93, 4.04], [0.44, 5.36, 2.14], [0.67, 10.96, 9.24], [1.94, 4.0, 9.1], [3.27, 10.84, 0.77], [4.41, 10.93, 8.35], [0.31, 6.72, 7.13], [2.35, 9.69, 6.24], [9.19, 0.81, 0.68], [7.19, 5.06, 3.65], [7.58, 10.83, 5.5], [3.64, 3.3, 1.24]]}}, "density": {"method": "The volume that VASP's r²SCAN+rVV10 gave after the learned potential's quench.", "known_error": "It was 4% from the measured density (root mean square) in 45 oxide glasses and dense films.", "g_per_cm3": 6.74}, "thermal_conductivity": {"method": "Calculated by the harmonic theory of Allen and Feldman, in r²SCAN+rVV10 without spin, by our plane-wave PAW DFT code. That relaxed the cell's atoms again at its volume, to 0.003 eV/Å, and found its force constants by perturbation theory, at 500 eV and Γ. They were interpolated to 4×4×4 wavevectors, with the long-ranged forces of the Born charges. A mode's diffusivity sums its couplings to the others by the heat flux, and we gave that sum's delta function a Gaussian's standard deviation of 1.1 meV, which is four spacings of the lower half of the modes. The modes have Bose–Einstein statistics, and the structure is frozen at every temperature. Anharmonicity, the long free paths of sound waves, any electrons' heat and a film's interfaces are left out.", "known_error": "It usually reads low, and it failed its check on films. For about 55 bulk oxide glasses at room temperature, it gave a median 0.8 of the measured value, and 0.65 to 1.1 for eight in ten. About a quarter of those were measured as diffusivities, which we multiplied by our own heat capacities. For 19 oxide and nitride films the median was 0.8 too, but that range was 0.5 to 1.6, and it predicted the changes between one laboratory's films no better than assuming none. In–Zn and In–Ga–Zn oxides read 0.45 to 0.75, and no oxide of Hf or Zr could be checked. Other temperatures are nearly unchecked, and the cold values can be much lower still, as Si₃N₄'s was at 100 K.", "at_300_k_w_per_m_k": 0.712, "along_x_y_and_z_at_300_k_w_per_m_k": [0.715, 0.709, 0.71], "by_temperature_w_per_m_k": {"100 K": 0.361, "150 K": 0.492, "200 K": 0.586, "250 K": 0.657, "300 K": 0.712, "400 K": 0.785, "500 K": 0.829, "600 K": 0.856}}, "dielectric_response": {"method": "Perturbation theory in r²SCAN+rVV10 by our DFT code, on a shifted 2×2×2 mesh, with the ions' part from the harmonic modes at Γ. One soft mode can dominate that part in a cell.", "known_error": "These weren't themselves checked against measurements. In 356 oxide cells both constants were a median 2% above those of a method in VASP, whose static constant erred by about 25% against measured oxides. That one was 1.6 to 1.8 times too high for five of nine films with much La or Zr, and only 0.4 to 0.6 of the four highest measured constants, those of Nb₂O₅, SrTa₂O₆, LaLuO₃ and a bismuth borate.", "electronic_dielectric_constant": 3.91, "static_dielectric_constant": 14.8, "mean_born_charges_e": {"Al": 3.15, "Ga": 3.63, "O": -2.29, "Ta": 5.8}}, "run_times": ["r²SCAN+rVV10 relaxation, perturbation theory with a field and Allen–Feldman sums in our DFT code (102 atoms): 583 s on 16 vCPUs (AMD EPYC)."]}